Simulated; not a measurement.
{"formula": "Ca2Ni7ZnAs3", "space_group": "I-4m2", "property": "orbital make-up of the electronic states", "method": {"name": "r²SCAN, with Löwdin's projections of the states", "program": "our DFT code", "known_error": "In our tests on 61 crystals, our DFT code and VASP agreed within 0.05 eV on a centre and 1 point on a share nine times in ten, but another choice of orbitals often changes a share by 10 to 60% of itself, and typically moves a centre by 0.1 eV, or by 0.3 for an early metal's d and 0.7 for a metal's p."}, "notes": ["Our DFT code projects the states on free atoms' orbitals, made orthogonal by Löwdin's method, and our own script averages over energy, so counts and shares are approximate.", "A shell's centre is the mean energy of the middle 80% of its filled states, over all its element's atoms, and its marks are the means around their 10% and 90% points. Its count includes its share of the bonds, so a formally empty shell has one too.", "In our tests against measurement (in arXiv:1505.05245 and arXiv:2007.11150), r²SCAN put the d states of Zn and Cd 1.6 to 3.2 eV too high.", "Energies are from the Fermi level, and states are counted down to −12 eV, or −17 for Zn 3d, As 4s and As 4p. A shell may have gaps between its marks, so its centre is a mean and needn't be a level. Weight in a distant band can pull a mark far out, and the centre too.", "Densities of states are of both spins, and are converged to about 5%, except beside narrow peaks and in dips. Those at the Fermi level are averaged over about 0.1 eV, so beside a steep edge they take in its tail.", "The rest of the states lies in shells that aren't named, such as most elements' outer s, or in no orbital, as between the atoms. Most metals' empty p shells aren't projected on, so their neighbours' counts and shares take in part of that weight.", "The empty d shell of Ca is projected on for the shares, and not for the counts.", "The d shell of Ca is wide enough to take in part of the neighbours' states, so its weight at the Fermi level can be too high."], "caution": "The crystal's structure or ground state is in some doubt; see the notes after the results.", "values": {"filled_shells": {"Ni 3d": {"electrons_per_atom": 8.9, "centre_eV": -1.75, "lower_mark_eV": -3.5, "upper_mark_eV": -0.6}, "Zn 3d": {"electrons_per_atom": 10.0, "centre_eV": -7.08, "lower_mark_eV": -7.2, "upper_mark_eV": -6.6}, "As 4s": {"electrons_per_atom": 1.7, "centre_eV": -11.94, "lower_mark_eV": -12.6, "upper_mark_eV": -8.1}, "As 4p": {"electrons_per_atom": 4.2, "centre_eV": -4.03, "lower_mark_eV": -5.7, "upper_mark_eV": -1.0}}, "states_at_the_fermi_level_per_eV_per_atom": 0.55, "mean_states_per_eV_per_atom_in_ranges_from_the_fermi_level": {"−1.5 to 0 eV": 1.57, "−0.3 to 0 eV": 0.62, "0 to 0.3 eV": 0.48, "0 to 1.5 eV": 0.38}, "shares_at_the_fermi_level_percent": {"Ni 3d": 71, "As 4p": 15, "Ca 3d": 5, "As 4s": 1, "the rest": 8}, "states_at_the_fermi_level_per_eV_per_atom_of_its_element": {"Ca 3d": 0.17, "Ni 3d": 0.73, "Zn 3d": 0.008, "As 4s": 0.014, "As 4p": 0.37}}, "structure": {"cell": {"a": 3.982, "c": 24.34}, "sites": [["Ca", "4e", 0, 0, 0.3421], ["Ni", "2a", 0, 0, 0], ["Ni", "4e", 0, 0, 0.2064], ["Ni", "4f", 0, 0.5, 0.059], ["Ni", "4f", 0, 0.5, 0.5595], ["Zn", "2b", 0, 0, 0.5], ["As", "2c", 0, 0.5, 0.25], ["As", "4e", 0, 0, 0.1119]], "relaxed_in": "r²SCAN", "starting_structure": "a calculated one, made by putting other elements into a structure from the Materials Project or the Crystallography Open Database and relaxing it with the learned potential PET-OMat"}, "ground_state": {"method": "r²SCAN", "program": "our DFT code", "energy_above_hull_meV_per_atom": 28, "magnetic_order": "ferromagnetic", "kind_of_order_is_decided_in_this_method": false}, "notes_on_the_results": {"notes": ["Within 1.5 eV of the Fermi level the density of states, per eV and atom and averaged over about 0.1 eV, is highest (2.86) at −1.30 eV. It stays above half of that from −2.23 to −0.73 eV, which reaches beyond those 1.5 eV. Within 1.5 eV of the Fermi level it is lowest (0.28) at the upper end of that range.", "The remaining notes are on the crystal's structure and ground state.", "The magnetic order is undecided, since the lowest states are too close to rank with confidence. DFT often gives a metal weak moments that the real one lacks, so this one's may not be real."]}, "run_times": {"this_property": ["Our DFT code, r²SCAN single point with density of states, 2 runs (13 atoms, 9×9×9 k-mesh, 17×17×17 k-mesh for the density of states, spin-polarised): 4.4 min each on 16 vCPUs (AMD EPYC).", "Of these, the runs added for the analysis of the shells (methods run: r²SCAN) used 70 vCPU-minutes.", "Of these, the runs added for the analysis of the Fermi level (methods run: r²SCAN) used 70 vCPU-minutes.", "A calculation may also rest on runs that weren't added for it."]}}